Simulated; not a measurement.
{"formula": "SrSiO3", "space_group": "C2/c", "property": "point defect", "of": {"defect": "interstitial H"}, "method": {"name": "DD-RSH-CAM supercell at one k-point, with the atoms held where r²SCAN left them after a search in PBEsol, and corrected for its size", "program": "VASP 6.6.1, with our DFT code for the band gap and the permittivities, and pydefect 0.10.1 for the correction", "known_error": "Hydrogen's levels were 0.13 eV from measured ones on average in eight semiconductors, though in wide gaps it came out deep where a shallow state is also seen."}, "notes": ["Charges from +1 to −1 were calculated, in a supercell of 90 atoms whose images lie 10.9 Å apart. There, at one mean-value k-point, away from Γ, VASP relaxed eleven defect structures with PBEsol, and then, with r²SCAN, the best at each charge that the defect held. A relaxation stops, often at its first step in the second functional, once it is predicted to gain under 4 meV more in the first or 8 meV in the second, and that gain is counted. One that runs out of steps may have up to 50 meV left. The size correction (after Kumagai and Oba) uses a static permittivity of 6.4 to 7.6 by axis.", "Only its likeliest places were calculated, so a lower one may have been missed. Only the nearest neighbours are listed, so longer bonds may be left out.", "In our tests on nine oxides of Zn, Cd or main-group metals, DD-RSH-CAM's gap was always wider than the measured one, by 0.7 eV on average. So this gap may be too wide, and levels may lie nearer one edge or both than is given.", "The remaining notes are on the crystal's structure and ground state.", "The gap in r²SCAN is typically 20 to 30% too narrow, by our tests."], "values": {"host_band_gap_eV": 8.94, "stable_charges": [1, -1], "transition_levels": [{"charges": "+1/-1", "above_valence_band_eV": 6.26, "below_conduction_band_eV": 2.67}]}, "structure": {"cell": {"a": 12.346, "b": 7.152, "c": 10.892, "beta": 111.61}, "sites": [["Sr", "4c", 0.25, 0.25, 0], ["Sr", "8f", 0.0869, 0.2404, 0.4991], ["Si", "4e", 0, 0.8316, 0.25], ["Si", "8f", 0.1239, 0.4579, 0.2463], ["O", "4e", 0, 0.3686, 0.25], ["O", "8f", 0.0472, 0.0654, 0.8892], ["O", "8f", 0.1067, 0.3105, 0.7482], ["O", "8f", 0.127, 0.4079, 0.105], ["O", "8f", 0.2224, 0.4059, 0.3846]], "relaxed_in": "r²SCAN", "starting_structure": "a measured one from the Crystallography Open Database"}, "ground_state": {"method": "r²SCAN", "program": "our DFT code", "energy_above_hull_meV_per_atom": 0, "magnetic_order": "none"}, "notes_on_the_results": {"notes": ["VASP then ran DD-RSH-CAM on three of the defect's structures and on the perfect cell, with the atoms held. Those are the states that were stable in r²SCAN or might become so, and the hybrid hasn't tested any other charge. The valence-band top is the perfect cell's highest level, moved by r²SCAN's step from its k-point to the true top, and the gap of 8.9 eV is DD-RSH-CAM's by our DFT code. DD-RSH-CAM's share of exact exchange falls from 100% at short range to 38% at long range, which is the inverse of the crystal's electronic permittivity, and is half way between at 0.3 Å.", "As the Fermi level rises through the gap, the defect's charge goes from +1 to −1. (+1/−1) lies 6.26 eV above the valence-band top and 2.67 eV below the conduction-band bottom. It takes more than one electron at once (negative U), and there the charge 0 lies 0.86 eV higher.", "Counting from the valence-band top, the study from r²SCAN's energies, in HSE06's gap of 6.4 eV, has (+1/−1) at 4.26 eV. That puts (+1/−1) 2.16 eV below HSE06's conduction-band bottom.", "At a charge of +1, it has 1 O at 1.01 Å. At a charge of −1, it has 1 Si at 1.61 Å."]}, "run_times": {"this_property": ["Our DFT code, r²SCAN DFPT permittivity and Born charges with their ground state (30 atoms, 24 k-points, further k-points of its own for the field's response): 17 s on 16 vCPUs (AMD EPYC).", "Our DFT code, RPA@r²SCAN dielectric matrix at one q-point with its ground state (30 atoms, 3 k-points, 1,865 empty bands, 150 eV screening cutoff): 88 s on 16 vCPUs (AMD EPYC).", "Our DFT code, DD-RSH-CAM single point (30 atoms, 15 k-points): 96 s on 16 vCPUs (AMD EPYC).", "Our DFT code, DD-RSH-CAM's screened stand-in single point with band energies (30 atoms, 15 k-points, bands at 1 k-point): 1.9 min on 16 vCPUs (AMD EPYC).", "Our DFT code, r²SCAN single point (30 atoms, 24 k-points): 13 s on 4 vCPUs (AMD EPYC).", "Our DFT code, HSE06 single point with band energies (30 atoms, 15 k-points, bands at 1 k-point): 87 s on 16 vCPUs (AMD EPYC).", "Our DFT code, r²SCAN single point with band energies (30 atoms, 48 k-points, bands at 4 k-points): 8 s on 16 vCPUs (AMD EPYC).", "Our DFT code, r²SCAN DFPT Γ-point phonons, permittivity and Born charges with their ground state (30 atoms, 24 k-points, further k-points of its own for the field's response): 66 s on 16 vCPUs (AMD EPYC).", "pydefect, finite-size charge corrections, 13 runs: 2 to 3 s each on 4 vCPUs, summing to 33 s.", "Its runs, timed or not, include those on the perfect crystal, and the semilocal search for the defect's structures."]}}